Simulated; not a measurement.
{"formula": "Ga8O5(BO4)(BO3)3", "space_group": "Cm", "property": "relaxed structure and formation energy", "method": {"name": "r²SCAN", "program": "dft", "known_error": "On oxides and halides in our tests, it missed measured formation enthalpies by 0.07 eV per atom and volumes by 1% on average. Its competing phases and elements may have used any of our builds. Put on one zero, their energies agreed within 0.13 meV per atom in nine of ten, but about one magnetic run in fifty ended in another state."}, "notes": ["A learned potential took the relaxation's first steps, and DFT finished it. No distortion of lower symmetry was looked for, except any that an order of spins or orbitals brings, so the crystal may be unstable against one.", "The hull is built from a list of measured and predicted phases of these elements, in the same method. Most of those were relaxed by a learned potential and then loosely by DFT, which in a few left the potential's cell as it was.", "A label such as Ga1 counts that element's sites, in the structure's order.", "The formation energy is relative to α-Ga, α-rhombohedral B and O₂ molecules.", "The relaxed crystal is itself among the listed phases, one from the Materials Project.", "The gap in r²SCAN is typically 20 to 30% too narrow, by our tests."], "caution": "Some of these results are doubtful; see the notes after them.", "values": {"formation_energy_eV_per_atom": -2.226, "energy_above_hull_meV_per_atom": 31, "cohesive_energy_eV_per_atom": 5.51, "band_gap_eV": 3.58, "gap_is_direct": false, "least_direct_gap_eV": 3.6, "density_g_per_cm3": 4.35, "volume_Å3_per_atom": 11.3, "magnetic_order": "none", "dimensions_of_bonding": 3, "is_polar": true, "nearest_neighbours_Å": {"B–O": 1.35, "Ga–O": 1.78}, "neighbours": {"Ga1": "4 O (1 at 1.78, 2 at 1.90 and 1 at 1.91 Å) [GaO₄, with angles of 100, 107, 112 and 124°]", "Ga2 and Ga3": "5 O at 1.83 to 2.08 Å [distorted GaO₅ trigonal bipyramid]", "Ga4": "5 O (1 at 1.81, 3 at 1.87 and 1 at 2.52 Å) [GaO₄ tetrahedron, angles 104 to 123°]", "Ga5 and Ga6": "6 O at 1.85 to 2.06 Å [GaO₆ octahedron, uneven bonds, angles 80 to 100°]", "B1": "4 O (1 at 1.43, 1 at 1.48 and 2 at 1.54 Å)", "B2, B3 and B4": "3 O at 1.35 to 1.39 Å", "O1": "1 B at 1.43 Å and 1 Ga at 1.78 Å (B–O–Ga 121°)", "O2 and O3": "4 Ga at 1.91 to 2.08 Å", "O4, O5, O6, O7, O11, O12 and O14": "1 B at 1.35 to 1.48 Å and 2 Ga at 1.88 to 2.06 Å", "O8": "3 Ga (1 at 1.81 and 2 at 1.86 Å)", "O9": "4 Ga (1 at 1.83, 2 at 1.85 and 1 at 2.52 Å)", "O10": "3 Ga (1 at 1.84, 1 at 1.87 and 1 at 1.91 Å)", "O13": "1 B at 1.54 Å and 2 Ga at 1.87 and 1.94 Å"}, "shortest_distances_of_other_pairs_Å": {"Ga–Ga": 2.84}, "lowest_mixture_of_other_formulas": [{"formula": "GaBO3", "space_group": "R-3c", "share_of_atoms": 0.667, "formation_energy_eV_per_atom": -2.343, "structure_is_from": "the Materials Project"}, {"formula": "Ga2O3", "space_group": "C2/m", "share_of_atoms": 0.333, "formation_energy_eV_per_atom": -2.087, "structure_is_from": "the Materials Project"}], "energy_above_that_mixture_meV_per_atom": 31}, "measured": ["Measured on Ga4B2O9 (C2/m): band gap 4.46 eV (powder, hydrothermal synthesis)."], "structure": {"cell": {"a": 15.157, "b": 5.738, "c": 10.84, "beta": 134.01}, "sites": [["Ga", "2a", 0, 0, 0], ["Ga", "2a", 0.014, 0, 0.5555], ["Ga", "2a", 0.1478, 0, 0.4558], ["Ga", "2a", 0.8184, 0, 0.1646], ["Ga", "4b", 0.2423, 0.2491, 0.3237], ["Ga", "4b", 0.2455, 0.2474, 0.8314], ["B", "2a", 0.2048, 0, 0.0426], ["B", "2a", 0.4914, 0, 0.0368], ["B", "2a", 0.4916, 0, 0.5978], ["B", "2a", 0.7285, 0, 0.5608], ["O", "2a", 0.0735, 0, 0.9248], ["O", "2a", 0.127, 0, 0.245], ["O", "2a", 0.1935, 0, 0.6727], ["O", "2a", 0.2475, 0, 0.9548], ["O", "2a", 0.3659, 0, 0.478], ["O", "2a", 0.6141, 0, 0.1747], ["O", "2a", 0.7501, 0, 0.7058], ["O", "2a", 0.7858, 0, 0.9693], ["O", "2a", 0.8491, 0, 0.4249], ["O", "2a", 0.9879, 0, 0.3558], ["O", "4b", 0.0581, 0.2953, 0.66], ["O", "4b", 0.2178, 0.2927, 0.4862], ["O", "4b", 0.2584, 0.2127, 0.162], ["O", "4b", 0.4263, 0.2079, 0.9642]], "relaxed_in": "r²SCAN", "before_relaxation": {"source": "a calculated one from the Materials Project", "space_group": "Cm", "cell": {"a": 15.173, "b": 5.756, "c": 10.845, "beta": 134.05}, "sites": [["Ga", "2a", 0, 0, 0], ["Ga", "2a", 0.0159, 0, 0.5573], ["Ga", "2a", 0.1491, 0, 0.4564], ["Ga", "2a", 0.8192, 0, 0.1662], ["Ga", "4b", 0.2434, 0.249, 0.3251], ["Ga", "4b", 0.247, 0.2475, 0.833], ["B", "2a", 0.2053, 0, 0.0431], ["B", "2a", 0.4927, 0, 0.0384], ["B", "2a", 0.493, 0, 0.5992], ["B", "2a", 0.7307, 0, 0.5627], ["O", "2a", 0.0737, 0, 0.9246], ["O", "2a", 0.1277, 0, 0.2461], ["O", "2a", 0.1949, 0, 0.6738], ["O", "2a", 0.2482, 0, 0.9556], ["O", "2a", 0.3672, 0, 0.4796], ["O", "2a", 0.6154, 0, 0.1763], ["O", "2a", 0.7528, 0, 0.7082], ["O", "2a", 0.7875, 0, 0.9713], ["O", "2a", 0.8505, 0, 0.4253], ["O", "2a", 0.9891, 0, 0.3566], ["O", "4b", 0.0597, 0.2958, 0.6613], ["O", "4b", 0.2197, 0.293, 0.488], ["O", "4b", 0.2586, 0.2122, 0.1624], ["O", "4b", 0.4273, 0.2073, 0.9657]]}}, "notes_on_the_results": {"notes": ["Through its 4 to 6 O, each Ga shares edges with 0 to 4 Ga, and corners with 2 to 5 Ga (Ga–O–Ga 110 to 152°) and 2 to 4 B. Through its 4 O, B1 shares corners with 7 Ga. Through their 3 O, B2 to B4 each share corners with 6 Ga.", "Learned potentials relaxed some other structures of this formula and put them higher, and DFT didn't calculate them, so one may still be lower. The nearest is in space group C2/m, and is estimated to lie about 45 meV per atom higher.", "No moments survive from a start with parallel spins.", "The band gap is indirect, from the zone-boundary point k = (1, 0, −0.5) to Γ. The least direct gap lies at Γ. Here k is in the reciprocal axes of the conventional cell."]}, "run_times": {"relaxation_and_ground_state": ["The learned potential PET-MAD, first guess at the structure, which DFT may not use (30 atoms): 18 s on 4 vCPUs (Intel Xeon).", "r²SCAN single point (30 atoms, 36 k-points, spin-polarised): 70 s on 4 vCPUs (Intel Xeon Platinum 8488C).", "r²SCAN single point (30 atoms, 144 k-points): 14 s on 16 vCPUs (AMD EPYC).", "r²SCAN relaxation (30 atoms, 36 k-points, 5 steps): 13 s on 16 vCPUs (AMD EPYC).", "r²SCAN single point with band energies, 2 runs (30 atoms, 36 k-points): 14 s (bands at 10 k-points) and 96 s (bands at 65 k-points) on 4 vCPUs.", "Together these used 20 vCPU-minutes."]}}